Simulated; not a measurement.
{"formula": "La6AuS5", "space_group": "C2/m", "property": "Mössbauer parameters", "of": {"nucleus": "197Au"}, "method": {"name": "r²SCAN+rVV10", "program": "dft", "known_error": "Those of linear gold(I) were 11 to 38% too small, and those of square-planar gold(III) up to 1.9 mm/s off, most of all where the measured one is near zero."}, "notes": ["Spin–orbit coupling is left out, which can move the gradients at and beside Au. In our tests it moved some heavy elements' by next to nothing, and Bi's in Bi₂Se₃ by over half.", "The line was fitted to shifts from −1.47 to +2.45 mm/s, so one outside that range may be further off."], "values": {"sites": {"Au": {"isomer_shift_mm_per_s": null, "quadrupole_splitting_mm_per_s": -0.23}}}, "structure": {"cell": {"a": 7.264, "b": 12.578, "c": 7.247, "beta": 109.46}, "sites": [["La", "4i", 0.2564, 0, 0.745], ["La", "8j", 0.2443, 0.3289, 0.7453], ["Au", "2a", 0, 0, 0], ["S", "2d", 0, 0.5, 0.5], ["S", "4g", 0, 0.3337, 0], ["S", "4h", 0, 0.1651, 0.5]], "relaxed_in": "r²SCAN+rVV10", "starting_structure": "a calculated one from the Alexandria database"}, "ground_state": {"method": "r²SCAN+rVV10", "program": "dft", "energy_above_hull_meV_per_atom": 29, "magnetic_order": "none"}, "notes_on_the_results": {"notes": ["The parameters are for atoms at rest. Velocities are for the γ ray of 77.3 keV. The splitting has the sign of eQVzz, for the ground level's tabulated quadrupole moment Q of +547 mb (Stone, IAEA, INDC(NDS)-0833, 2021).", "At Au the isomer shift comes out as +9.05 mm/s.", "At Au, a coarser mesh of k-points changes the quadrupole splitting by 0.07 mm/s.", "So its gradient, in 10²¹ V/m², isn't given as a value: Vzz = −2.01 along b and η = 0.71.", "By Löwdin's projections in the DFT code, Au's d orbitals hold 9.54 electrons, and dxy + dx²−y² − (dxz + dyz)/2 − dz² is 0.00, with z along the axis of Vzz. These counts move charge from anions to cations, so they compare only between sites with like neighbours, and to about 0.03 electron. A positive imbalance makes Vzz more positive, but uneven p orbitals, which aren't counted, often outweigh it.", "The isomer shift is against a source in Pt, from the density at the nucleus by a straight line that is fitted to the measured shifts of 12 sites. It misses those by nearly a fifth of their range, so the shift isn't given as a value."]}, "run_times": {"this_property": ["r²SCAN+rVV10 single point with electric field gradients (12 atoms, 600 k-points): 98 s on 4 vCPUs (Intel Xeon).", "r²SCAN+rVV10 single point with electric field gradients on a coarser k-mesh as a check (12 atoms, 288 k-points): 81 s on 4 vCPUs (Intel Xeon).", "r²SCAN+rVV10 single point (12 atoms, 288 k-points): 25 s on 16 vCPUs (AMD EPYC).", "Together these used 19 vCPU-minutes."]}}